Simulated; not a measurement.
{"formula": "Zr3TiO8", "space_group": "I-42m", "property": "Seebeck coefficient against doping and temperature", "of": {"carriers": "electrons"}, "method": {"name": "Boltzmann equation at a constant relaxation time, on r²SCAN's bands with spin–orbit coupling", "program": "The DFT code and BoltzTraP2 26.3.1"}, "notes": ["BoltzTraP2 interpolated the bands from 135 k-points that symmetry leaves distinct, and misses further points near the edges by about 1 meV.", "Each mass is that of one parabolic band with as many electrons and the same conductivity or Seebeck coefficient.", "While one sign of carrier conducts, the coefficient depends on how the relaxation time changes with energy, and not on its length. The second set of values has scattering in proportion to the density of states, which in doped crystals missed measurements by more, nearly always falling short, and sometimes had the wrong sign.", "Doping only moves the Fermi level in the static crystal's bands, which is crude at 10²¹ per cm³. Phonon drag and polarons are left out, and whether the crystal can be so doped or so heated isn't calculated.", "The remaining notes are on the crystal's structure and ground state.", "In a wide-gap oxide of Ti, V, Nb, Ta, Mo or W, the gap in r²SCAN is typically 0 to 15% below the measured edge of absorption, by our tests."], "caution": "Some of these results are doubtful; see the notes after them.", "values": {"net_doping_per_cm3": [1e+18, 1e+19, 1e+20, 1e+21], "seebeck_coefficient_microvolt_per_K": {"300 K": [-697, -498, -301, -121], "600 K": [-774, -576, -378, -186], "900 K": [-816, -618, -419, -224]}, "seebeck_coefficient_with_scattering_by_density_of_states_microvolt_per_K": {"300 K": [-667, -468, -270, -76], "600 K": [-728, -530, -332, -137], "900 K": [-775, -577, -379, -184]}, "seebeck_coefficient_by_axis_microvolt_per_K": {"a": {"300 K": [-697, -498, -301, -120], "600 K": [-772, -574, -376, -183], "900 K": [-813, -614, -416, -220]}, "c": {"300 K": [-824, -629, -450, -338], "600 K": [-977, -778, -579, -366], "900 K": [-960, -761, -562, -356]}}, "conductivity_over_relaxation_time_1e18_per_ohm_m_s": {"300 K": [0.0089, 0.089, 0.89, 8.3], "600 K": [0.0073, 0.073, 0.72, 6.7], "900 K": [0.0056, 0.056, 0.55, 5.2]}, "conductivity_over_relaxation_time_by_axis_1e18_per_ohm_m_s": {"a": {"300 K": [0.013, 0.13, 1.3, 12], "600 K": [0.011, 0.11, 1.1, 9.9], "900 K": [0.0082, 0.082, 0.81, 7.5]}, "c": {"300 K": [4.7e-05, 0.00047, 0.0047, 0.074], "600 K": [0.00021, 0.0021, 0.021, 0.27], "900 K": [0.00035, 0.0036, 0.036, 0.39]}}, "fermi_level_above_the_conduction_band_bottom_eV": {"300 K": [-0.15, -0.1, -0.03, 0.05], "600 K": [-0.36, -0.24, -0.12, 0.02], "900 K": [-0.59, -0.41, -0.23, -0.04]}, "conductivity_mass_in_electron_masses": {"300 K": [3.2, 3.2, 3.2, 3.4], "600 K": [3.9, 3.9, 3.9, 4.2], "900 K": [5.1, 5.1, 5.1, 5.5]}, "seebeck_mass_in_electron_masses": {"300 K": [4.8, 4.8, 4.8, 4.5], "600 K": [4.4, 4.4, 4.4, 4.2], "900 K": [4.0, 4.0, 4.0, 3.9]}, "highest_power_factor_over_relaxation_time_1e10_W_per_m_K2_s": {"300 K": 12, "600 K": 23, "900 K": 26}, "doping_at_that_power_factor_per_cm3": {"300 K": 7e+20, "600 K": 1e+21, "900 K": 1e+21}, "seebeck_coefficient_at_that_power_factor_microvolt_per_K": {"300 K": -149, "600 K": -186, "900 K": -224}, "gap_of_these_bands_eV": 3.88}, "structure": {"cell": {"a": 5.041, "c": 10.462}, "sites": [["Zr", "2a", 0, 0, 0], ["Zr", "4d", 0, 0.5, 0.25], ["Ti", "2b", 0, 0, 0.5], ["O", "8i", 0.2073, 0.2073, 0.1572], ["O", "8i", 0.2222, 0.2222, 0.4085]], "relaxed_in": "r²SCAN", "starting_structure": "a calculated one from the Materials Project"}, "ground_state": {"method": "r²SCAN", "program": "dft", "energy_above_hull_meV_per_atom": 22, "magnetic_order": "none"}, "notes_on_the_results": {"notes": ["The bands have a gap of 3.88 eV, against a gap of 3.88 eV without spin–orbit coupling.", "Within 0.3 eV of their bottom, the conduction bands have minima at the zone-boundary point k = (0.5, 0.5, 0) (one valley), at Γ (one valley, 0.07 eV higher) and at the zone-boundary point k = (0, 0, 1) (one valley, 0.25 eV higher). Here k is in the reciprocal axes of the conventional cell. Valleys with a barrier of under 15 meV between them count as one.", "The values without an axis are for grains of all orientations side by side. It can conduct under 5% as well along c as it does at best, so the coefficient there is of little use.", "The highest power factor is sought among the dopings of 10¹⁷ to 10²¹ per cm³ that give the coefficient the carriers' own sign, and leave the Fermi level within 0.5 eV of the gap. At 600 and 900 K it is still rising at one of those limits."], "on_the_method": {"known_error": "In our only tests with gaps over 1 eV in r²SCAN, on three oxides and TiCoSb, whose gaps reach 2.2 eV, it fell short of all 14 measured coefficients, typically by a third."}}, "run_times": {"this_property": ["r²SCAN+SOC single point with band energies, 2 runs (12 atoms, 75 k-points): 11 s (bands at 38 k-points) and 25 s (bands at 137 k-points) on 16 vCPUs (AMD EPYC).", "BoltzTraP2, band interpolation and Boltzmann transport (12 atoms, 26 bands, 135 irreducible k-points): 16 s on 4 vCPUs (AMD EPYC).", "BoltzTraP2, band interpolation and search for valleys (12 atoms, 26 bands, 135 irreducible k-points): 4 s on 4 vCPUs (AMD EPYC).", "Together these used 11 vCPU-minutes."]}}